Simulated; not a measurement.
{"formula": "Th2FeB10", "space_group": "Pbam", "property": "surface energy and work function", "of": {"face": "(0 1 0)", "termination": "B, with B at 0.11 Å and Th at 0.75 Å beneath it as cut"}, "method": {"name": "r²SCAN on a slab", "program": "dft", "known_error": "In our r²SCAN tests, work functions were 0.2 eV too low on average and up to 0.7 (37 faces of 16 crystals), and five elements' mean surface energies within 21% of measurement; compounds' are untested."}, "notes": ["The surface stress is rough: in our test on one face of a metal, it went from 0.8 to 1.9 N/m with the mesh and the thickness.", "The cut breaks 51.0 Th–B (2.96 to 3.08 Å), 8.5 B–B (1.68 Å) and 8.5 Th–Th (3.89 Å) bonds per nm², for the two new faces together.", "The slab is bare and stoichiometric. A learned potential (PET-OMat) chose its cut and starting positions, from which r²SCAN relaxed it. A reconstruction may have been missed, and no other thickness was tried.", "The values leave out spin–orbit coupling."], "structure": {"cell": {"a": 5.625, "b": 11.232, "c": 4.18}, "sites": [["Th", "4g", 0.2108, 0.3695, 0], ["Fe", "2b", 0, 0, 0.5], ["B", "4h", 0.0391, 0.1873, 0.5], ["B", "4h", 0.1274, 0.5399, 0.5], ["B", "4h", 0.1485, 0.6969, 0.5], ["B", "8i", 0.2045, 0.1135, 0.2009]], "relaxed_in": "r²SCAN", "starting_structure": "a measured one from the Crystallography Open Database", "slab": {"atoms": 26, "thickness_A": 11.2, "surface_cell": {"a": 4.18, "b": 5.62, "gamma": 90.0}}}, "values": {"surface_energy_J_per_m2": 2.79, "work_function_eV": 4.55, "tensile_surface_stress_averaged_over_directions_N_per_m": 2.0, "outer_atoms_move_out_from_slab_middle_A": {"B": -0.05}}, "ground_state": {"method": "r²SCAN", "program": "dft", "energy_above_hull_meV_per_atom": 0, "magnetic_order": "none"}, "run_times": {"this_property": ["The learned potential PET-OMat, first guess at the structure, which DFT may not use (26 atoms): 11 s on 4 vCPUs (AMD EPYC).", "The learned potential PET-OMat, screening and relaxations of candidate slabs, 4 runs: from 54 s (at most 112 atoms, 1 face) to 4.8 min (at most 112 atoms, 12 faces) on 16 vCPUs, summing to 11 min.", "r²SCAN relaxation in a fixed cell, 4 runs (cell with vacuum): from 35 s (26 atoms, 63 k-points, 6 steps) to 5.7 min (104 atoms, 20 k-points, 7 steps) on 16 vCPUs (Intel Xeon), summing to 11 min.", "r²SCAN single point, 8 runs: from 21 s (26 atoms, 780 k-points) to 6.4 min (104 atoms, 35 k-points, cell with vacuum) on 16 vCPUs, summing to 13 min.", "Together these used 9.5 vCPU-hours.", "These runs were for 4 cuts of its faces together."]}}